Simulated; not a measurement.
{"formula": "NpNi2Ge2", "space_group": "I4/mmm", "property": "orbital make-up of the electronic states", "method": {"name": "r²SCAN, with Löwdin's projections of the states", "program": "our DFT code", "known_error": "In our tests on 61 crystals, our DFT code and VASP agreed within 0.05 eV on a centre and 1 point on a share nine times in ten, but another choice of orbitals often changes a share by 10 to 60% of itself, and typically moves a centre by 0.1 eV, or by 0.3 for an early metal's d and 0.7 for a metal's p."}, "notes": ["Our DFT code projects the states on free atoms' orbitals, made orthogonal by Löwdin's method, and our own script averages over energy, so counts and shares are approximate.", "A shell's centre is the mean energy of the middle 80% of its filled states, over all its element's atoms, and its marks are the means around their 10% and 90% points. Its count includes its share of the bonds, so a formally empty shell has one too.", "Energies are from the Fermi level, and states are counted down to −12 eV, or −17 for Np 6d, Ge 4s and Ge 4p. A shell may have gaps between its marks, so its centre is a mean and needn't be a level. Weight in a distant band can pull a mark far out, and the centre too.", "In reality the 5f states of Np are much changed by spin–orbit coupling and by correlation, which are left out, so their figures are only a rough guide.", "Densities of states are of both spins, and are converged to about 5%, except beside narrow peaks and in dips. Those at the Fermi level are averaged over about 0.1 eV, so beside a steep edge they take in its tail.", "The rest of the states lies in shells that aren't named, such as most elements' outer s, or in no orbital, as between the atoms. Most metals' empty p shells aren't projected on, so their neighbours' counts and shares take in part of that weight.", "The d shell of Np is wide enough to take in part of the neighbours' states, so its weight in the filled states and at the Fermi level can be too high.", "The remaining notes are on the crystal's structure and ground state.", "A partly filled 5f shell has several states in r²SCAN, and a calculation can end in one that is up to 0.1 eV per atom above the lowest, with another gap and another ranking of the magnetic orders. In our tests, r²SCAN's volumes for metals with moments on uranium, plutonium or americium ran from 6% too small to 15% too large.", "The ground state's moments on neptunium are the spins alone, without the orbital moments that spin–orbit coupling brings. The real moments on neptunium, and their order, may be quite different, and in many such metals they vanish.", "DFT can miss strong correlation in the 5f bands of neptunium, so the real states at the Fermi level may be quite different.", "r²SCAN can give a metal moments that are too large, or that the real one lacks, and can choose the wrong order."], "caution": "The crystal's structure or ground state is in some doubt; see the notes after the results.", "structure": {"cell": {"a": 4.042, "c": 9.882}, "sites": [["Np", "2a", 0, 0, 0], ["Ni", "4d", 0, 0.5, 0.25], ["Ge", "4e", 0, 0, 0.3711]], "relaxed_in": "r²SCAN", "starting_structure": "a calculated one from the Materials Project"}, "values": {"filled_shells": {"Np 6d": {"electrons_per_atom": 2.6, "centre_eV": -3.14, "lower_mark_eV": -9.3, "upper_mark_eV": -0.3}, "Np 5f": {"electrons_per_atom": 4.1, "centre_eV": -0.85, "lower_mark_eV": -1.9, "upper_mark_eV": -0.4}, "Ni 3d": {"electrons_per_atom": 8.9, "centre_eV": -2.06, "lower_mark_eV": -3.5, "upper_mark_eV": -0.7}, "Ge 4s": {"electrons_per_atom": 1.3, "centre_eV": -9.27, "lower_mark_eV": -10.8, "upper_mark_eV": -5.2}, "Ge 4p": {"electrons_per_atom": 2.9, "centre_eV": -3.45, "lower_mark_eV": -6.1, "upper_mark_eV": -0.9}}, "states_at_the_fermi_level_per_eV_per_atom": 0.73, "mean_states_per_eV_per_atom_in_ranges_from_the_fermi_level": {"−1.5 to 0 eV": 1.28, "−0.3 to 0 eV": 1.03, "0 to 0.3 eV": 0.61, "0 to 1.5 eV": 0.71}, "shares_at_the_fermi_level_percent": {"Ni 3d": 45, "Np 6d": 18, "Ge 4p": 18, "Np 5f": 14, "Ge 4s": 2, "the rest": 3}, "states_at_the_fermi_level_per_eV_per_atom_of_its_element": {"Np 6d": 0.65, "Np 5f": 0.5, "Ni 3d": 0.82, "Ge 4s": 0.035, "Ge 4p": 0.32}}, "ground_state": {"method": "r²SCAN", "program": "our DFT code", "energy_above_hull_meV_per_atom": 0, "magnetic_order": "antiferromagnetic", "kind_of_order_is_decided_in_this_method": false}, "repeats": [{"of": "the analysis of the shells", "report": ["VASP has no result. The electrons settled in another state when the bands were calculated."]}, {"of": "the analysis of the Fermi level", "report": ["VASP has no result. The electrons settled in another state when the bands were calculated."]}], "notes_on_the_results": {"notes": ["Within 1.5 eV of the Fermi level the density of states, per eV and atom and averaged over about 0.1 eV, is highest (1.89) at −0.75 eV. It stays above half of that from −1.03 to −0.12 eV. Within 1.5 eV of the Fermi level it is lowest (0.42) at +0.75 eV.", "The remaining notes are on the crystal's structure and ground state.", "Relaxing the crystal in its magnetic order failed or led to another order, so its structure is not its own minimum.", "Its orders lie further apart than couplings of spins could put them, mostly by their fillings of the 5f orbitals, so the order is in doubt."]}, "run_times": {"this_property": ["Our DFT code, r²SCAN single point with density of states, with its SCF unconverged (10 atoms, 10×10×10 k-mesh, 18×18×18 k-mesh for the density of states, spin-polarised): 5.7 min on 16 vCPUs (AMD EPYC).", "Our DFT code, r²SCAN single point with density of states (10 atoms, 10×10×10 k-mesh, 18×18×18 k-mesh for the density of states, spin-polarised): 8.0 min on 32 vCPUs (AMD EPYC).", "Together these used 5.8 vCPU-hours."]}}